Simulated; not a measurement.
{"formula": "MnIr5", "space_group": "Cmmm", "property": "magnetic moments under pressure", "method": {"name": "r²SCAN, from cells of slightly less and more volume with the shape and atoms relaxed, at 0 K", "program": "dft", "known_error": "In our tests of r²SCAN on three strongly magnetic metals, the net moment's fall with pressure was within 12% of the measured one in two of them, but three times too small in YFe₂, and in 29 crystals whose d ln m/d ln V was 1 or more, another meta-GGA found no magnetic order in half, and typically differed by a factor of two in the rest."}, "notes": ["The values leave out spin–orbit coupling.", "The remaining notes are on the crystal's structure and ground state.", "r²SCAN can give a metal moments that are too large, or that the real one lacks, and can choose the wrong order."], "values": {"log_moment_slope_with_log_volume": 1.61, "hydrostatic_bulk_modulus_GPa": 306}, "structure": {"cell": {"a": 3.827, "b": 11.499, "c": 3.825}, "sites": [["Mn", "2a", 0, 0, 0], ["Ir", "2c", 0.5, 0, 0.5], ["Ir", "4i", 0, 0.3333, 0], ["Ir", "4j", 0, 0.1667, 0.5]], "relaxed_in": "r²SCAN", "starting_structure": "a calculated one from the Alexandria database"}, "ground_state": {"method": "r²SCAN", "program": "dft", "energy_above_hull_meV_per_atom": 22, "magnetic_order": "ferromagnetic"}, "notes_on_the_results": {"notes": ["With 2% less and more volume (steps of 0.02 in ln V), and the shape and atoms relaxed, in the same magnetic order, the pressure changes by +6.43 and −5.80 GPa, which is a bulk modulus of 306 GPa. Each 1% of volume changes a by 0.31%, b by 0.36% and c by 0.32%.", "The integral of the spin density's size, which is 0.84 μB per atom, changes by −3.33% when squeezed and by +3.10% when stretched, so d ln m/d ln V is 1.61. The net moment changes by −0.042 and +0.046 μB per formula unit."]}, "run_times": {"this_property": ["r²SCAN relaxation in a fixed cell, 6 runs (6 atoms, 972 k-points, spin-polarised): from 12 s (1 step) to 23 s (4 steps) on 16 vCPUs (AMD EPYC), summing to 1.9 min."]}}